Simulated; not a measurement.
{"formula": "FeP3O9", "space_group": "Cc", "property": "surface energy and band edges", "of": {"face": "(1 3 0)", "terminations": ["O (out of 3 O), with 2 O (out of PO6) at 0.35 Å, Fe2O (out of Fe3O) at 1.01 Å, P3O2 at 1.41 Å, 2 O (out of 3 O) at 1.66 Å, O at 1.79 Å, half a plane of O at 2.13 Å and O at 2.25 Å beneath it as cut", "half a plane of O, with O (out of 3 O) at 0.40 Å, Fe (out of Fe3O) at 1.02 Å, P2O2 at 1.30 Å, PO4 (out of PO6) at 1.59 Å, O at 1.94 Å, 2 O (out of 3 O) at 2.17 Å and 2 O at 2.38 Å beneath it as cut"]}, "method": {"name": "r²SCAN+U (U = 2.5 eV on Fe) on a slab", "program": "dft"}, "notes": ["The cut isn't flat, but goes round some atoms.", "The cut breaks 8.6 Fe–O (1.97 to 2.03 Å) bonds per nm², for the two new faces together.", "The slab's two sides differ, so its energy and stress are their means, and any pair of numbers is in the order of the terminations.", "With a U, the d or f electrons at a face may have several states, and no other was sought.", "The slab is bare and stoichiometric. A learned potential (PET-OMat) chose its cut.", "The remaining notes are on the crystal's structure and ground state.", "In our tests on oxides, the gap in r²SCAN with a U missed measured ones by 0.5 eV on average, and was about as often too wide as too narrow.", "r²SCAN+U can choose the wrong magnetic order, or give one to a crystal that really has none."], "caution": "Some of these results are doubtful; see the notes after them.", "values": {"mean_surface_energy_J_per_m2": null, "ionisation_energy_eV": null, "electron_affinity_eV": null}, "structure": {"cell": {"a": 13.205, "b": 19.171, "c": 9.456, "beta": 126.96}, "sites": [["Fe", "4a", 0, 0.0786, 0], ["Fe", "4a", 0.0022, 0.4108, 0.0027], ["Fe", "4a", 0.4811, 0.2564, 0.9662], ["P", "4a", 0.1295, 0.1949, 0.3043], ["P", "4a", 0.131, 0.1365, 0.8134], ["P", "4a", 0.1442, 0.4728, 0.8358], ["P", "4a", 0.2245, 0.3552, 0.708], ["P", "4a", 0.2522, 0.3136, 0.256], ["P", "4a", 0.266, 0.0206, 0.7769], ["P", "4a", 0.3479, 0.1379, 0.6556], ["P", "4a", 0.352, 0.1989, 0.1529], ["P", "4a", 0.3627, 0.469, 0.6765], ["O", "4a", 0.0184, 0.2132, 0.3006], ["O", "4a", 0.0314, 0.1084, 0.8261], ["O", "4a", 0.0477, 0.4644, 0.8683], ["O", "4a", 0.0883, 0.1688, 0.6427], ["O", "4a", 0.1004, 0.1622, 0.1405], ["O", "4a", 0.1265, 0.4691, 0.2187], ["O", "4a", 0.1294, 0.3073, 0.565], ["O", "4a", 0.1329, 0.3365, 0.0843], ["O", "4a", 0.1511, 0.0141, 0.1232], ["O", "4a", 0.1523, 0.401, 0.761], ["O", "4a", 0.2168, 0.1435, 0.4647], ["O", "4a", 0.2163, 0.1912, 0.9675], ["O", "4a", 0.2209, 0.26, 0.3548], ["O", "4a", 0.232, 0.0772, 0.8652], ["O", "4a", 0.2622, 0.4079, 0.6158], ["O", "4a", 0.2813, 0.4763, 0.021], ["O", "4a", 0.3329, 0.0625, 0.709], ["O", "4a", 0.3348, 0.2712, 0.2159], ["O", "4a", 0.3383, 0.3672, 0.3875], ["O", "4a", 0.3399, 0.3254, 0.8723], ["O", "4a", 0.3546, 0.1903, 0.7773], ["O", "4a", 0.3654, 0.0225, 0.4297], ["O", "4a", 0.3743, 0.1428, 0.2775], ["O", "4a", 0.3958, 0.5013, 0.3451], ["O", "4a", 0.4514, 0.21, 0.1268], ["O", "4a", 0.4544, 0.1377, 0.6417], ["O", "4a", 0.4718, 0.4462, 0.6792]], "relaxed_in": "r²SCAN+U (U = 2.5 eV on Fe)", "starting_structure": "a measured one from the Crystallography Open Database", "slab": {"atoms": 234, "thickness_A": 16.4, "surface_cell": {"a": 9.46, "b": 18.67, "gamma": 82.4}}}, "ground_state": {"method": "r²SCAN+U", "program": "dft", "energy_above_hull_meV_per_atom": 0, "magnetic_order": "antiferromagnetic"}, "notes_on_the_results": {"notes": ["As cut, the slab has an electric field inside, from a polar cut or from charge that passes between its sides, and it wasn't relaxed. Another termination of this face needn't have one. Such a field tilts a slab's levels, and makes its energy depend on its thickness. So its figures are unreliable, and none is given as a value."], "on_the_method": {"known_error": "None applies, since it gives no value."}}, "run_times": {"this_property": ["The learned potential PET-OMat, first guess at the structure, which DFT may not use (78 atoms): 33 s on 4 vCPUs (AMD EPYC).", "The learned potential PET-OMat, screening and relaxations of candidate slabs, 10 runs: from 10 s (at most 96 atoms) to 22 min (at most 200 atoms, 10 faces) on 16 vCPUs, summing to 55 min.", "r²SCAN+U single point, 12 runs (spin-polarised): from 7.2 min (78 atoms, 240 k-points) to 75 min (234 atoms, 36 k-points, cell with vacuum) on 32 vCPUs, summing to 7.3 h.", "r²SCAN+U single point, 16 runs (spin-polarised): from 44 s (78 atoms, 12 k-points) to 37 min (156 atoms, 25 k-points, cell with vacuum) on 16 vCPUs (AMD EPYC), summing to 2.6 h.", "r²SCAN+U single point (78 atoms, 216 k-points, spin-polarised): 14 min on 16 vCPUs (Intel Xeon).", "r²SCAN+U single point (78 atoms, 240 k-points, spin-polarised): 21 s on one H100 GPU.", "r²SCAN+U single point, 2 runs (spin-polarised): 5.2 min (78 atoms, 252 k-points) and 28 min (156 atoms, 36 k-points, cell with vacuum) on 32 vCPUs (AMD EPYC).", "r²SCAN+U relaxation in a fixed cell (156 atoms, 4 k-points, spin-polarised, cell with vacuum, 8 steps): 8.0 min on 16 vCPUs (AMD EPYC).", "r²SCAN+U relaxation in a fixed cell (156 atoms, 16 k-points, spin-polarised, cell with vacuum, 9 steps): 17 min on 32 vCPUs (AMD EPYC).", "r²SCAN+U relaxation in a fixed cell, 4 runs (spin-polarised, cell with vacuum): from 15 min (234 atoms, 9 k-points, 11 steps) to 83 min (234 atoms, 16 k-points, 19 steps) on 32 vCPUs (AMD EPYC), summing to 2.8 h.", "r²SCAN+U relaxation in a fixed cell, 2 runs (156 atoms, 4 k-points, spin-polarised, cell with vacuum): 14 min (14 steps) and 16 min (25 steps) on 16 vCPUs (AMD EPYC).", "r²SCAN+U single point with band energies, 2 runs (234 atoms, bands at 14 k-points, spin-polarised, cell with vacuum): 32 min (25 k-points) and 55 min (36 k-points) on 32 vCPUs.", "r²SCAN+U single point with band energies, 3 runs (spin-polarised): from 28 s (78 atoms, 6 k-points, bands at 1 k-point) to 18 min (234 atoms, 9 k-points, bands at 14 k-points, cell with vacuum) on 16 vCPUs (AMD EPYC), summing to 20 min.", "HSE06 single point, 2 runs (spin-polarised): 82 s (78 atoms, 6 k-points) and 18 min (156 atoms, 4 k-points, cell with vacuum) on 32 vCPUs.", "HSE06 single point (156 atoms, 4 k-points, spin-polarised, cell with vacuum): 16 min on 16 vCPUs (AMD EPYC).", "Together these used 487 vCPU-hours and 21 s of an H100.", "These runs were for 9 cuts of its faces together."]}}